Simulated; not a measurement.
{"formula": "SrNiO3", "space_group": "P6_3mc", "property": "surface energy and band edges", "of": {"face": "(1 0 -1 1)", "terminations": ["2 O, with Ni at 0.32 Å, 2 O at 0.65 Å and Sr at 1.50 Å beneath it as cut", "O, with SrNi at 0.16 Å beneath it as cut"]}, "method": {"name": "r²SCAN+U (U = 2.4 eV on Ni) on a slab", "program": "dft"}, "notes": ["The slab's two sides differ, so its energy and stress are their means, and any pair of numbers is in the order of the terminations.", "With a U, the d or f electrons at a face may have several states, and no other was sought.", "The slab is bare and stoichiometric. A learned potential (PET-OMat) chose its cut.", "The remaining notes are on the crystal's structure and ground state.", "In a compound of low-spin Fe, Co or Ni without moments, the gap in r²SCAN+U can be too wide as well as too narrow."], "caution": "Some of these results are doubtful; see the notes after them.", "structure": {"cell": {"a": 5.386, "c": 4.765}, "sites": [["Sr", "2b", "1/3", "2/3", 0], ["Ni", "2a", 0, 0, 0.1888], ["O", "6c", 0.1532, 0.8468, 0.4371]], "relaxed_in": "r²SCAN+U (U = 2.4 eV on Ni)", "starting_structure": "a calculated one from the Alexandria database", "slab": {"atoms": 60, "thickness_A": 20.0, "surface_cell": {"a": 5.39, "b": 7.19, "gamma": 68.0}}}, "values": {"mean_surface_energy_J_per_m2": null, "ionisation_energy_eV": null, "electron_affinity_eV": null}, "ground_state": {"method": "r²SCAN+U", "program": "dft", "energy_above_hull_meV_per_atom": 16, "magnetic_order": "none"}, "notes_on_the_results": {"notes": ["As cut, the slab has an electric field inside, from a polar cut or from charge that passes between its sides, and it wasn't relaxed. Another termination of this face needn't have one. Such a field tilts a slab's levels, and makes its energy depend on its thickness. So its figures are unreliable, and none is given as a value.", "The cut breaks 13.9 Sr–O (2.68 to 2.71 Å) and 8.4 Ni–O (1.86 to 1.87 Å) bonds per nm², besides 13.9 Sr–O (3.17 Å) contacts, for the two new faces together.", "The remaining notes are on the crystal's structure and ground state.", "The crystal lies 16 meV per atom above another structure of this formula, one from our own calculations in space group Pnma."], "on_the_method": {"known_error": "None applies, since it gives no value."}}, "run_times": {"this_property": ["The learned potential PET-OMat, first guess at the structure, which DFT may not use (10 atoms): 10 s on 4 vCPUs (AMD EPYC).", "The learned potential PET-OMat, screening and relaxations of candidate slabs, 4 runs (at most 128 atoms): from 1.9 min (1 face) to 7.2 min (12 faces) on 16 vCPUs (AMD EPYC), summing to 14 min.", "r²SCAN+U relaxation in a fixed cell, 9 runs (cell with vacuum): from 14 s (30 atoms, 12 k-points, 4 steps) to 4.4 min (60 atoms, 24 k-points, 15 steps) on 16 vCPUs (AMD EPYC), summing to 14 min.", "r²SCAN+U single point, 9 runs: from 8 s (10 atoms, 135 k-points) to 1.9 min (10 atoms, 1,776 k-points) on 4 vCPUs (AMD EPYC), summing to 4.9 min.", "r²SCAN+U single point, 11 runs: from 16 s (50 atoms, 20 k-points, cell with vacuum) to 3.6 min (90 atoms, 48 k-points, cell with vacuum) on 16 vCPUs (AMD EPYC), summing to 14 min.", "r²SCAN+U single point with band energies, 3 runs (cell with vacuum): from 61 s (50 atoms, 20 k-points, bands at 28 k-points) to 2.5 min (90 atoms, 12 k-points, bands at 18 k-points) on 16 vCPUs (AMD EPYC), summing to 4.9 min.", "r²SCAN+U single point with band energies, 2 runs (10 atoms, bands at 1 k-point): 7 s (5×5×5 k-mesh) and 7 s (80 k-points) on 4 vCPUs (AMD EPYC).", "HSE06 single point with band energies (10 atoms, 5×5×5 k-mesh, bands at 2 k-points): 24 s on 16 vCPUs (AMD EPYC).", "HSE06 single point, 3 runs (cell with vacuum): from 50 s (40 atoms, 6 k-points) to 8.3 min (60 atoms, 10 k-points) on 16 vCPUs (AMD EPYC), summing to 14 min.", "Together these used 17 vCPU-hours.", "These runs were for 5 cuts of its faces together."]}}